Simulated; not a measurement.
{"formula": "SrTi4O8", "space_group": "P-1", "property": "pair of antisites", "of": {"defect": "Sr and Ti on each other's sites", "charge": 0}, "method": {"name": "r²SCAN+U (U = 1.4 eV on Ti) supercell, relaxed in a fixed cell", "program": "dft", "known_error": "It wasn't checked against measurement; in our tests larger cells changed it by up to 0.52 eV, and may change it by more where the two atoms aren't neighbours or leave their sites."}, "notes": ["Only the neutral defect was calculated, though in a crystal with a gap a charged one may cost less.", "An element's sites are numbered in the order in which the structure lists them.", "The remaining notes are on the crystal's structure and ground state.", "r²SCAN+U can choose the wrong magnetic order, or give one to a crystal that really has none.", "A U can give moments to a compound with one d electron that really has none, as it does the metal SrVO₃, and VO₂, whose ions really pair.", "With a U, an order of the d orbitals can distort a crystal far more than it really does."], "caution": "Some of these results are doubtful; see the notes after them.", "values": {"energy_to_exchange_two_nearby_atoms_eV": null}, "structure": {"cell": {"a": 6.006, "b": 6.022, "c": 6.625, "alpha": 63.21, "beta": 78.73, "gamma": 60.62}, "sites": [["Sr", "1a", 0, 0, 0], ["Ti", "2i", 0.0101, 0.7191, 0.553], ["Ti", "2i", 0.4984, 0.2485, 0.5053], ["O", "2i", 0.155, 0.3245, 0.6807], ["O", "2i", 0.1575, 0.8432, 0.6777], ["O", "2i", 0.3058, 0.6842, 0.342], ["O", "2i", 0.319, 0.1868, 0.328]], "relaxed_in": "r²SCAN+U (U = 1.4 eV on Ti)", "starting_structure": "a calculated one from the Alexandria database"}, "ground_state": {"method": "r²SCAN+U", "program": "dft", "energy_above_hull_meV_per_atom": 78, "magnetic_order": "antiferromagnetic"}, "notes_on_the_results": {"notes": ["Those differ slightly, which adds to the error of any difference between the runs, and can by itself fail a check.", "Its energy isn't settled. It changes the moments of atoms over 5.0 Å away by up to 0.7 μB, so the supercell has left the crystal's magnetic state. It changes how the orbitals are filled over 5.0 Å away, so the supercell has left the crystal's state. In a supercell of 104 atoms that repeats every 12.0 Å, the calculation gave 1.98 eV for the exchange of Sr–Ti2 (4.20 Å). Relaxed again without the swap, the supercell stays 0.19 eV above the undistorted crystal, so the swap is set against the undistorted one, with only 0.05 eV taken off for that. A lone swap's energy in this crystal may be very different, so nothing here counts as a value. A learned potential (PET-OMat) gave DFT its first guess.", "The remaining notes are on the crystal's structure and ground state.", "The crystal's relaxation began in space group C2/m with 13 atoms in the primitive cell, and didn't keep that symmetry.", "Against the structure on which the magnetic orders were first compared, the lowest one's relaxation shifts atoms by up to 0.07 Å."]}, "run_times": {"this_property": ["The learned potential PET-OMat, relaxations of a supercell with an antisite pair (104 atoms, 10 defect positions): 3.8 min on 16 vCPUs (AMD EPYC).", "r²SCAN+U relaxation in a fixed cell, 10 runs (104 atoms, 8 k-points, spin-polarised): from 7.9 min (8 steps) to 17 min (11 steps) on 16 vCPUs (AMD EPYC), summing to 2.1 h.", "r²SCAN+U single point (104 atoms, 8 k-points, spin-polarised): 32 min on 16 vCPUs (AMD EPYC).", "r²SCAN+U single point, 2 runs (104 atoms, 8 k-points, spin-polarised): 39 to 42 min each on 32 vCPUs (Intel Xeon).", "r²SCAN+U single point, 10 runs (spin-polarised): from 26 s (26 atoms, 32 k-points) to 8.2 min (104 atoms, 3×3×3 k-mesh) on 16 vCPUs (AMD EPYC), summing to 47 min.", "r²SCAN+U single point, with its SCF unconverged, 2 runs (104 atoms, 8 k-points, spin-polarised): 26 to 29 min each on 16 vCPUs (AMD EPYC).", "Together these used 114 vCPU-hours.", "Its runs, timed or not, include those on the perfect crystal."]}}